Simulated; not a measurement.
{"formula": "Fe2ScO2(BO3)", "space_group": "Pbam", "property": "refractive index and optical absorption", "method": {"name": "r²SCAN+U by independent particles, moved to HSE06's gap, without excitons, local fields, phonons or spin–orbit coupling", "program": "dft", "known_error": "We have no test on magnets, and in our tests on 54 other crystals with direct gaps over 1.2 eV, it missed the refractive index measured below the gap by 3% on average."}, "notes": ["In a magnet one shift for all transitions is crude, and those within an ion's own shell, which colour many such crystals, are missing.", "The onsets share the error of HSE06's gap. In our tests on 44 magnetic insulators of 3d metals, HSE06 missed the measured gap, mostly an edge of absorption, by 0.7 eV on average, and was usually too wide.", "Coordinates of k are in the reciprocal axes of the conventional cell.", "The remaining notes are on the crystal's structure and ground state.", "In our tests on oxides, the gap in r²SCAN with a U missed measured ones by 0.5 eV on average, and was about as often too wide as too narrow.", "r²SCAN+U can choose the wrong magnetic order, or give one to a crystal that really has none."], "caution": "The crystal's structure or ground state is in some doubt; see the notes after the results.", "values": {"refractive_index_at_long_wavelengths": 1.95, "electronic_permittivity": 3.8, "refractive_index_at_589_nm": 1.99, "refractive_index_at_589_nm_by_polarisation": {"along a": 2.03, "along b": 1.99, "along c": 1.97}, "birefringence_at_long_wavelengths": 0.049, "birefringence_at_589_nm": 0.056, "abbe_number": 29, "onset_of_direct_absorption_at_1_per_μm_eV": 3.68, "onset_above_band_gap_eV": 0.84, "onset_of_direct_absorption_at_10_per_μm_eV": 4.38, "direct_absorption_at_589_nm_per_μm": 0, "efficiency_of_an_ideal_solar_cell_0.5_μm_thick_by_direct_absorption_percent": 1.1}, "structure": {"cell": {"a": 9.57, "b": 12.503, "c": 3.162}, "sites": [["Fe", "2a", 0, 0, 0], ["Fe", "2d", 0, 0.5, 0.5], ["Fe", "4g", 0.001, 0.2772, 0], ["Sc", "4h", 0.2423, 0.116, 0.5], ["B", "4h", 0.23, 0.8631, 0.5], ["O", "4g", 0.1047, 0.1415, 0], ["O", "4g", 0.114, 0.5828, 0], ["O", "4h", 0.1257, 0.3618, 0.5], ["O", "4h", 0.1577, 0.7676, 0.5], ["O", "4h", 0.1567, 0.9583, 0.5]], "relaxed_in": "r²SCAN+U (U = 2.5 eV on Fe)", "starting_structure": "a calculated one from the Materials Project"}, "ground_state": {"method": "r²SCAN+U", "program": "dft", "energy_above_hull_meV_per_atom": 0, "magnetic_order": "ferrimagnetic", "kind_of_order_is_decided_in_this_method": false}, "notes_on_the_results": {"notes": ["Every transition is moved up by 0.59 eV, which makes the least direct gap 2.84 eV, as in HSE06. That is also its band gap.", "The transition across r²SCAN+U's least direct gap, at the zone-boundary point k = (0, 0, 0.5), is forbidden or nearly so: its Kane energy 2|p|²/m is under 0.01 eV. No transition at that point up to 3.0 eV higher has a mean Kane energy of 1 eV.", "Direct absorption that is under 1 per μm, but can still matter in a thick piece, begins at the least direct gap of 2.84 eV.", "Some polarisation reaches 1 per μm at 3.51 eV, and at 3.73 eV all of them do, a spread of 0.21 eV. By axis, it is first reached at 3.73 eV along a, 3.70 eV along b and 3.51 eV along c.", "Up to 10 eV, the mean ε₂, smoothed by 0.1 eV, has a peak of 0.92 at 4.4 eV.", "Sunlight (AM1.5G) offers 2.8 mA/cm² above the band gap of 2.84 eV, of which a film 500 nm thick on a mirror, with no reflection at its front, absorbs 0.5. With only the radiative loss of a perfect absorber with that gap, a film's efficiency would be 1.1%.", "The remaining notes are on the crystal's structure and ground state.", "The lowest calculated mixture of competing phases rests on the fitted energy of Fe, with which that metal's compounds are usually off by 0.1 eV for each of its atoms, and seldom by over 0.3. Alloys and other metal-rich compounds of Fe are left out in r²SCAN+U, and one of them might lower the mixture.", "The magnetic order is undecided, since the lowest states are too close to rank with confidence."]}, "run_times": {"this_property": ["HSE06 single point with band energies (36 atoms, 24 k-points, bands at 5 k-points, spin-polarised): 2.4 min on 16 vCPUs (AMD EPYC).", "r²SCAN+U single point with independent-particle optics (36 atoms, 108 k-points, 54-point k-mesh for the optics, 310 bands, k·p interpolation between the k-points, spin-polarised): 1.9 min on 16 vCPUs (AMD EPYC).", "r²SCAN+U single point with independent-particle optics (36 atoms, 108 k-points, 1 k-point for the optics, 108 empty bands, spin-polarised): 1.9 min on 16 vCPUs (AMD EPYC).", "Together these used 1.7 vCPU-hours."]}}